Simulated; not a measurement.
{"formula": "Ba2CeThN4", "space_group": "P2/m", "property": "orbital make-up of the electronic states", "method": {"name": "r²SCAN, with Löwdin's projections of the states", "program": "our DFT code", "known_error": "In our tests on 61 crystals, our DFT code and VASP agreed within 0.05 eV on a centre and 1 point on a share nine times in ten, but another choice of orbitals often changes a share by 10 to 60% of itself, and typically moves a centre by 0.1 eV, or by 0.3 for an early metal's d and 0.7 for a metal's p."}, "notes": ["Our DFT code projects the states on free atoms' orbitals, made orthogonal by Löwdin's method, and our own script averages over energy, so counts and shares are approximate.", "A shell's centre is the mean energy of the middle 80% of its filled states, over all its element's atoms, and its marks are the means around their 10% and 90% points. Its count includes its share of the bonds, so a formally empty shell has one too.", "What a shell has below the lowest energy that is counted, as in the 2s bands of N, O and F, is left out, so its count can be short.", "Energies are from the valence-band top, and states are counted down to −12 eV, or −17 for Ba 5p. A shell may have gaps between its marks, so its centre is a mean and needn't be a level. Weight in a distant band can pull a mark far out, and the centre too.", "The shares of the highest filled and the lowest empty state are means over any states that are degenerate with them. Those within 0.3 eV can differ, since a flatter band nearby can outweigh that state.", "In reality the 5f states of Th are much changed by spin–orbit coupling and by correlation, which are left out, so their figures are only a rough guide.", "The rest of the states lies in shells that aren't named, such as most elements' outer s, or in no orbital, as between the atoms. Most metals' empty p shells aren't projected on, so their neighbours' counts and shares take in part of that weight.", "The empty d shell of Ba is projected on for the shares, and not for the counts.", "The d shells of Ba, Ce and Th are wide enough to take in part of the neighbours' states, so their weight in the filled states can be too high.", "The f shell of Th is empty in the free atom, so its count is mixed in from other states, and its weight in the filled states depends much on the projection.", "The remaining notes are on the crystal's structure and ground state.", "With spin–orbit coupling a gap in r²SCAN is usually too narrow, so it needn't be nearer the real one than the gap without."], "caution": "The crystal's structure or ground state is in some doubt; see the notes after the results.", "values": {"filled_shells": {"Ba 5p": {"electrons_per_atom": 5.9, "centre_eV": -12.84, "lower_mark_eV": -13.9, "upper_mark_eV": -11.5}, "Ce 5d": {"electrons_per_atom": 1.8, "centre_eV": -1.91, "lower_mark_eV": -7.1, "upper_mark_eV": -0.8}, "Ce 4f": {"electrons_per_atom": 0.9, "centre_eV": -0.96, "lower_mark_eV": -2.0, "upper_mark_eV": -0.5}, "Th 6d": {"electrons_per_atom": 1.9, "centre_eV": -2.03, "lower_mark_eV": -7.3, "upper_mark_eV": -0.9}, "Th 5f": {"electrons_per_atom": 0.6, "centre_eV": -1.2, "lower_mark_eV": -5.7, "upper_mark_eV": -0.5}, "N 2p": {"electrons_per_atom": 4.2, "centre_eV": -1.43, "lower_mark_eV": -2.4, "upper_mark_eV": -0.5}}, "shares_within_0.3_eV_of_the_valence_band_top_percent": {"N 2p": 77, "Ba 5d": 4, "Ce 4f": 3, "Th 5f": 3, "Ce 5d": 2, "Th 6d": 1, "the rest": 10}, "shares_within_0.3_eV_of_the_conduction_band_bottom_percent": {"Ba 5d": 64, "Th 6d": 13, "Ce 5d": 11, "Ce 4f": 5, "N 2p": 5, "Th 5f": 1, "the rest": 2}, "shares_of_the_highest_filled_state_percent": {"N 2p": 82, "Ce 4f": 5, "Th 5f": 2, "the rest": 11}, "shares_of_the_lowest_empty_state_percent": {"Ba 5d": 69, "Th 6d": 17, "Ce 5d": 10, "N 2p": 3, "the rest": 2}}, "structure": {"cell": {"a": 6.464, "b": 3.736, "c": 6.756, "beta": 108.59}, "sites": [["Ba", "1a", 0, 0, 0], ["Ba", "1e", 0.5, 0.5, 0], ["Ce", "1f", 0, 0.5, 0.5], ["Th", "1g", 0.5, 0, 0.5], ["N", "2m", 0.2283, 0, 0.693], ["N", "2n", 0.2654, 0.5, 0.3057]], "relaxed_in": "r²SCAN", "starting_structure": "a calculated one from the Alexandria database"}, "ground_state": {"method": "r²SCAN", "program": "our DFT code", "energy_above_hull_meV_per_atom": 36, "magnetic_order": "none"}, "notes_on_the_results": {"notes": ["The highest energy at which Ba 5p holds most of the states is −12.15 eV, with no empty range between that and the next filled states.", "These states are calculated without spin–orbit coupling, which would split Ba 5p, Ce 4f, Th 5f and Th 6d, and could mix or swap the make-up of the band edges.", "The remaining notes are on the crystal's structure and ground state.", "In r²SCAN, a gap as narrow as this crystal's is often half the real one, or less."]}, "run_times": {"this_property": ["Our DFT code, r²SCAN single point with density of states, 2 runs (8 atoms, 200 k-points, 1,215-point k-mesh for the density of states): 25 to 48 s each on 16 vCPUs (Intel Xeon).", "Of these, the runs added for the analysis of the shells (methods run: r²SCAN) used 13 vCPU-minutes.", "Of these, the runs added for the analysis of the band edges (methods run: r²SCAN) used 6.7 vCPU-minutes.", "A calculation may also rest on runs that weren't added for it."]}}